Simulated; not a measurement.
{"formula": "VTeS", "space_group": "P3m1", "property": "magnetic ground state among collinear orders", "method": {"name": "r²SCAN+rVV10", "program": "dft", "known_error": "On metals of V to Ni other than oxides and halides in our tests, it told rightly whether a magnet has a net moment or is an antiferromagnet in 82 of 96, made strong magnets' net moments 14% too large on average, and gave moments to 13 of 22 that have no magnetic order. Its competing phases and elements may have used any of our builds. Put on one zero, their energies agreed within 0.13 meV per atom in nine of ten, but about one magnetic run in fifty ended in another state."}, "notes": ["The moments are spins alone, and a site's is that within a sphere whose radius is about 0.4 of its atom's shortest bond.", "The values with spin–orbit coupling rest on a further run, with no atom moved and the spins started along c. All the others leave it out.", "Plain r²SCAN's moments in the antiferromagnetic metals that we tested were about right where the measured ones are large, but 1 to 2 μB too high where those are about 2 μB or less. Plain r²SCAN also gives moments, small or large, to many metals that have no magnetic order.", "Without a U, r²SCAN+rVV10 can turn an insulating sulfide or selenide with moments into a metal, as r²SCAN did GaV₄S₈ in our tests, though most such metals had no gap in HSE06 either."], "caution": "Some of these results are doubtful; see the notes after them.", "values": {"magnetic_order": "antiferromagnetic", "kind_of_order_is_decided_in_this_method": true, "net_moment_μB_per_formula_unit": 0.0, "site_moments_μB": {"V": [1.39, -1.39], "Te": [0.15, -0.15, 0.06, -0.06], "S": [0.05, -0.05]}, "with_spin_orbit": {"sizes_of_spin_moments_μB": {"V": 1.39}}, "without_it_on_the_same_k_points": {"sizes_of_spin_moments_μB": {"V": 1.39}}, "list_of_orders": [{"order": "parallel spins", "energy_meV_per_magnetic_atom": 0}, {"order": "the ground state's order (spins opposed in 1/3 of the V–V pairs at 3.47 Å, 2/3 at 6.01 Å and all at 6.37 Å)", "energy_meV_per_magnetic_atom": 7.1}, {"order": "spins opposed in none of the V–V pairs at 3.47 Å, none at 6.01 Å and all at 6.37 Å", "energy_meV_per_magnetic_atom": 7.3}, {"order": "spins opposed in 2/3 of the V–V pairs at 3.47 Å, 2/3 at 6.01 Å and none at 6.37 Å", "energy_meV_per_magnetic_atom": 17.5}]}, "structure": {"cell": {"a": 3.466, "c": 6.374}, "sites": [["V", "1a", 0, 0, 0], ["Te", "1b", "1/3", "2/3", 0.3005], ["S", "1c", "2/3", "1/3", 0.8095]], "relaxed_in": "r²SCAN+rVV10", "starting_structure": "a calculated one from the Alexandria database"}, "ground_state": {"method": "r²SCAN+rVV10", "program": "dft", "energy_above_hull_meV_per_atom": 144}, "notes_on_the_results": {"notes": ["By their coarse meshes of k-points, the list's energies can be several meV off.", "Another structure of this formula, one from Alexandria in space group C2/m, lies 38 meV per atom below the crystal.", "Spins are opposed in 1/3 of the V–V pairs at 3.47 Å. The spins form (012) layers 2.2 Å apart, two up and two down.", "This is the lowest state found from 12 collinear starts. The list's distances and energies, per V, are from rougher runs with fewer k-points, on the structure relaxed from parallel spins. With the two compared states relaxed and with the full k-points, this state lies 5.7 meV per V below parallel spins. The list leaves out further states, from +22 up.", "In its magnetic order, a distortion strains the crystal by up to 1.3% and shifts atoms by up to 0.05 Å, which is averaged out in the structure that is given. Before that averaging, half of V has 3 S (2 at 2.33 and 1 at 2.38 Å) and half has 3 S (2 at 2.33 and 1 at 2.35 Å)."]}}